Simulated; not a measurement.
{"material": "amorphous Si₆₆Al₃₄ oxynitride with 40% N", "nominal_atomic_percent": {"Al": 13.47, "N": 24.16, "O": 36.24, "Si": 26.14}, "how_its_cells_were_made": "The learned potential PET-MAD-S 1.6 cooled 6 melts of about 98 atoms (starting temperature 3800 to 4100 K) at 83 to 91 K/ps, with its pressure corrected to DFT's, to 45% of their starting temperature, and then to 300 K in a few ps. VASP, in r²SCAN+rVV10 without spin, then relaxed each glass's atoms and volume at 0 K. Springs kept the hot anions from pairing. So fast a quench leaves more disorder than a real glass has, and the composition may really crystallise or unmix.", "cell": "Number 2 of 6. One cell's values scatter about the glass's.", "atoms_in_the_cell": {"Al": 13, "N": 23, "O": 35, "Si": 25}, "structure": {"method": "A learned potential's quench, last relaxed in r²SCAN+rVV10 by our DFT code.", "cubic_cell_side_angstrom": 10.414, "positions_angstrom": {"Al": [[2.75, 3.34, 6.45], [5.18, 7.25, 5.91], [9.17, 5.26, 5.37], [5.61, 8.25, 9.28], [10.4, 7.3, 6.77], [1.8, 1.16, 7.75], [10.39, 2.25, 5.08], [5.12, 2.87, 3.79], [9.91, 0.6, 1.03], [7.15, 8.57, 6.7], [7.67, 4.45, 2.53], [3.49, 0.89, 4.73], [8.36, 8.33, 0.87]], "N": [[3.89, 7.31, 4.65], [2.4, 3.04, 8.48], [1.6, 6.09, 3.66], [8.12, 0.72, 1.53], [1.53, 3.25, 2.99], [8.62, 6.62, 0.3], [7.89, 8.25, 2.69], [10.33, 4.05, 4.84], [3.95, 1.57, 2.96], [5.1, 9.29, 2.83], [2.66, 2.92, 0.53], [7.84, 4.89, 8.82], [2.72, 8.02, 2.04], [7.42, 0.26, 4.1], [6.71, 8.04, 4.92], [6.87, 2.92, 3.26], [8.75, 1.94, 5.76], [2.53, 4.82, 5.5], [9.44, 4.48, 1.91], [0.1, 2.27, 0.61], [5.38, 8.57, 7.39], [0.24, 4.71, 9.81], [6.56, 4.88, 1.11]], "O": [[1.61, 7.36, 6.17], [4.03, 4.99, 10.41], [5.54, 0.83, 0.94], [10.21, 8.38, 8.08], [7.26, 1.36, 9.5], [0.58, 0.45, 8.76], [4.18, 8.4, 10.15], [4.74, 0.0, 5.56], [4.88, 6.56, 2.2], [2.93, 10.31, 7.42], [4.24, 4.02, 2.5], [9.32, 7.09, 5.19], [0.61, 0.19, 2.27], [9.63, 9.47, 0.08], [5.2, 0.6, 8.21], [8.24, 9.85, 6.66], [6.15, 6.63, 9.45], [10.14, 0.15, 4.82], [7.89, 5.63, 3.9], [1.5, 2.0, 6.15], [2.2, 10.25, 4.34], [5.6, 5.76, 6.77], [0.42, 8.38, 3.43], [5.09, 2.97, 9.3], [7.83, 4.54, 6.32], [1.62, 8.73, 9.98], [7.79, 7.09, 7.3], [9.47, 2.11, 3.19], [0.57, 6.72, 1.26], [9.47, 3.16, 7.89], [4.04, 2.58, 5.31], [6.68, 2.57, 7.31], [10.02, 5.62, 7.22], [6.95, 9.19, 10.32], [3.15, 10.37, 1.02]], "Si": [[0.78, 9.93, 3.69], [3.65, 3.52, 9.71], [4.49, 10.05, 7.1], [6.69, 9.2, 3.57], [1.38, 4.52, 4.22], [8.05, 7.26, 4.07], [4.92, 5.18, 1.37], [6.98, 0.41, 0.36], [4.43, 0.24, 1.95], [9.92, 5.62, 0.74], [2.46, 6.49, 5.12], [8.18, 2.97, 6.88], [2.89, 8.83, 0.53], [9.55, 4.68, 8.49], [10.36, 3.08, 2.14], [2.98, 2.86, 2.19], [7.26, 5.73, 10.21], [7.85, 1.56, 3.01], [6.05, 1.89, 8.59], [8.54, 0.36, 5.4], [1.29, 7.3, 2.57], [0.33, 9.33, 9.22], [7.06, 5.66, 7.47], [4.13, 7.79, 3.0], [1.14, 3.18, 10.05]]}}, "density": {"method": "The volume that VASP's r²SCAN+rVV10 gave after the learned potential's quench.", "known_error": "It was 4% from the measured density (root mean square) in 45 oxide glasses and dense films.", "g_per_cm3": 2.84}, "thermal_conductivity": {"method": "Calculated by the harmonic theory of Allen and Feldman, in r²SCAN+rVV10 without spin, by our plane-wave PAW DFT code. That relaxed the cell's atoms again at its volume, to 0.003 eV/Å, and found its force constants by perturbation theory, at 500 eV and Γ. They were interpolated to 4×4×4 wavevectors, with the long-ranged forces of the Born charges. A mode's diffusivity sums its couplings to the others by the heat flux, and we gave that sum's delta function a Gaussian's standard deviation of 1.7 meV, which is four spacings of the lower half of the modes. The modes have Bose–Einstein statistics, and the structure is frozen at every temperature. Anharmonicity, the long free paths of sound waves, any electrons' heat and a film's interfaces are left out.", "known_error": "It usually reads low, and it failed its check on films. For about 55 bulk oxide glasses at room temperature, it gave a median 0.8 of the measured value, and 0.65 to 1.1 for eight in ten. About a quarter of those were measured as diffusivities, which we multiplied by our own heat capacities. For 19 oxide and nitride films the median was 0.8 too, but that range was 0.5 to 1.6, and it predicted the changes between one laboratory's films no better than assuming none. In–Zn and In–Ga–Zn oxides read 0.45 to 0.75, and no oxide of Hf or Zr could be checked. Other temperatures are nearly unchecked, and the cold values can be much lower still, as Si₃N₄'s was at 100 K.", "at_300_k_w_per_m_k": 1.21, "along_x_y_and_z_at_300_k_w_per_m_k": [1.26, 1.23, 1.14], "by_temperature_w_per_m_k": {"100 K": 0.486, "150 K": 0.752, "200 K": 0.952, "250 K": 1.1, "300 K": 1.21, "400 K": 1.36, "500 K": 1.45, "600 K": 1.5}}, "dielectric_response": {"method": "Perturbation theory in r²SCAN+rVV10 by our DFT code, on a shifted 2×2×2 mesh, with the ions' part from the harmonic modes at Γ. One soft mode can dominate that part in a cell.", "known_error": "These weren't themselves checked against measurements. In 356 oxide cells both constants were a median 2% above those of a method in VASP, whose static constant erred by about 25% against measured oxides. That one was 1.6 to 1.8 times too high for five of nine films with much La or Zr, and only 0.4 to 0.6 of the four highest measured constants, those of Nb₂O₅, SrTa₂O₆, LaLuO₃ and a bismuth borate.", "electronic_dielectric_constant": 3.08, "static_dielectric_constant": 7.73, "mean_born_charges_e": {"Al": 2.79, "N": -2.21, "O": -1.86, "Si": 3.19}}, "run_times": ["r²SCAN+rVV10 relaxation, perturbation theory with a field and Allen–Feldman sums in our DFT code (96 atoms): 386 s on 16 vCPUs (AMD EPYC)."]}